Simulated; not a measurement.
{"formula": "ZrTiBi", "space_group": "Cmcm", "property": "magnetic ground state among collinear orders", "method": {"name": "r²SCAN", "program": "dft", "known_error": "On metals with no moment on V to Ni or in an f shell in our tests, it told rightly whether a magnet has a net moment or is an antiferromagnet in 4 of 7, gave moments to 7 of 18 that have no magnetic order, and made weak magnets' moments several times too large. Its competing phases and elements may have used any of our builds. Put on one zero, their energies agreed within 0.13 meV per atom in nine of ten, but about one magnetic run in fifty ended in another state."}, "notes": ["The moments are spins alone, and a site's is that within a sphere whose radius is about 0.4 of its atom's shortest bond.", "The values with spin–orbit coupling rest on a further run, with no atom moved and the spins started along c. All the others leave it out.", "The polarisation is averaged over about 0.1 eV.", "r²SCAN can give a metal moments that are too large, or that the real one lacks, and can choose the wrong order."], "caution": "Some of these results are doubtful; see the notes after them.", "structure": {"cell": {"a": 3.819, "b": 14.129, "c": 4.785}, "sites": [["Zr", "4c", 0, 0.076, 0.25], ["Ti", "4c", 0, 0.7411, 0.25], ["Bi", "4c", 0, 0.3966, 0.25]], "relaxed_in": "r²SCAN", "starting_structure": "a calculated one from the Alexandria database"}, "values": {"magnetic_order": "ferromagnetic", "kind_of_order_is_decided_in_this_method": true, "net_moment_μB_per_formula_unit": 0.94, "magnetisation_T": 0.17, "site_moments_μB": {"Zr": 0.12, "Ti": 0.65}, "spin_polarisation_at_fermi_level_percent": 1, "with_spin_orbit": {"sizes_of_spin_moments_μB": {"Ti": 0.67}, "net_spin_moment_μB_per_formula_unit": 0.95}, "without_it_on_the_same_k_points": {"sizes_of_spin_moments_μB": {"Ti": 0.65}, "net_spin_moment_μB_per_formula_unit": 0.93}, "list_of_orders": [{"order": "parallel spins", "energy_meV_per_magnetic_atom": 0}, {"order": "spins opposed in half of the Ti–Zr pairs at 3.02 Å, half of the Ti–Ti pairs at 3.07 Å and all at 7.22 Å (0.3 μB on Zr)", "energy_meV_per_magnetic_atom": 10.9}, {"order": "spins opposed in none of the Ti–Ti pairs at 3.07 Å and all at 7.22 Å (no moment on Zr)", "energy_meV_per_magnetic_atom": 13.6}]}, "ground_state": {"method": "r²SCAN", "program": "dft", "energy_above_hull_meV_per_atom": 113}, "notes_on_the_results": {"notes": ["By their coarse meshes of k-points, the list's energies can be several meV off.", "Another structure of this formula, one built by analogy with a form of ZrTiAs, in space group I4/mmm, lies 103 meV per atom below the crystal.", "This is the lowest state found from 11 collinear starts. The list's distances and energies, per Ti, are from rougher runs with fewer k-points, on the structure relaxed from parallel spins. With the two compared states relaxed and with the full k-points, the best other state lies 4.8 meV per Ti higher. The list leaves out further states, from +14.1 up.", "The best other state, which lay at +10.9 meV per Ti in the rougher runs, has relaxed into a structure that differs from the ground state's by a strain of up to 2.0% and shifts of up to 0.03 Å. A start with parallel spins that is relaxed from there reaches no clearly lower form."]}}